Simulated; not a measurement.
{"formula": "YCuTeS", "space_group": "R-3m", "property": "relaxed structure and formation energy", "method": {"name": "r²SCAN", "program": "dft", "known_error": "On compounds other than oxides and halides in our tests, it missed measured formation enthalpies by 0.06 eV per atom and volumes by 1.6% on average. Its competing phases and elements may have used any of our builds. Put on one zero, their energies agreed within 0.13 meV per atom in nine of ten, but about one magnetic run in fifty ended in another state."}, "notes": ["A learned potential took the relaxation's first steps, and DFT finished it. No distortion of lower symmetry was looked for, except any that an order of spins or orbitals brings, so the crystal may be unstable against one.", "The values with spin–orbit coupling rest on a further run, with no atom moved. All the others leave it out.", "The hull is built from a list of measured and predicted phases of these elements, in the same method. Most of those were relaxed by a learned potential and then loosely by DFT, which in a few left the potential's cell as it was.", "In our tests the cohesive energies of 22 transition metals missed by 0.4 eV per atom on average, and a compound carries its elements' errors in proportion.", "The formation energy is relative to hcp Y (ferromagnetic in r²SCAN, unlike the real metal; the moments lower that metal by about 40 meV per Y atom), fcc Cu, trigonal Te and orthorhombic S₈.", "r²SCAN puts Cu's and Ag's filled d levels too high, so such a compound's gap is typically 0.6 to 1.1 eV too narrow, and can close.", "With spin–orbit coupling a gap in r²SCAN is usually too narrow, so it needn't be nearer the real one than the gap without."], "values": {"formation_energy_eV_per_atom": -1.305, "energy_above_hull_meV_per_atom": 80, "cohesive_energy_eV_per_atom": 4.61, "band_gap_eV": 1.37, "gap_is_direct": false, "least_direct_gap_eV": 1.57, "density_g_per_cm3": 5.47, "volume_Å3_per_atom": 23.68, "magnetic_order": "none", "formation_energy_with_spin_orbit_eV_per_atom": -1.299, "band_gap_with_spin_orbit_eV": 1.21, "least_direct_gap_with_spin_orbit_eV": 1.41, "dimensions_of_bonding": 3, "is_polar": false, "nearest_neighbours_Å": {"Cu–Te": 2.62, "Y–S": 2.66}, "neighbours": {"Y": "4 S (3 at 2.66 and 1 at 2.86 Å) and 3 Te at 3.28 Å", "Cu": "4 Te (1 at 2.62 and 3 at 2.68 Å) and 3 Cu at 3.08 Å [CuTe₄ tetrahedron]", "Te": "4 Cu (1 at 2.62 and 3 at 2.68 Å) and 3 Y at 3.28 Å", "S": "4 Y (3 at 2.66 and 1 at 2.86 Å)"}, "shortest_distances_of_other_pairs_Å": {"Y–Cu": 3.9}, "lowest_mixture_of_other_formulas": [{"formula": "Y2TeS2", "space_group": "Immm", "share_of_atoms": 0.625, "formation_energy_eV_per_atom": -2.172, "structure_is_from": "the Materials Project"}, {"formula": "Cu7Te4", "space_group": "P-3m1", "share_of_atoms": 0.344, "formation_energy_eV_per_atom": -0.081, "structure_is_from": "OQMD"}, {"formula": "Cu", "share_of_atoms": 0.031}], "energy_above_that_mixture_meV_per_atom": 80}, "structure": {"cell": {"a": 4.392, "c": 34.025}, "sites": [["Y", "6c", 0, 0, 0.1128], ["Cu", "6c", 0, 0, 0.3077], ["Te", "6c", 0, 0, 0.3848], ["S", "6c", 0, 0, 0.1967]], "relaxed_in": "r²SCAN", "before_relaxation": {"source": "a calculated one from the Alexandria database", "space_group": "R-3m", "cell": {"a": 4.415, "c": 34.066}, "sites": [["Y", "6c", 0, 0, 0.113], ["Cu", "6c", 0, 0, 0.307], ["Te", "6c", 0, 0, 0.3849], ["S", "6c", 0, 0, 0.1966]]}}, "notes_on_the_results": {"notes": ["Through its 3 Te and 4 S, Y shares edges with 9 Y and 3 Cu, and corners with 6 Cu. Through its 4 Te, Cu shares edges with 3 Y and 3 Cu, and corners with 6 Y and 6 Cu (Cu–Te–Cu 110°).", "Another structure of this formula, one built by analogy with a form of LaCuTeS, in space group P2_1/c, lies 45 meV per atom below the crystal. That structure has a formation energy of −1.350 eV per atom and 21.7 Å³ per atom, and is listed with 16 atoms in its primitive cell. On its own mesh of k-points, that structure's gap is 0.7 eV in r²SCAN (a full calculation, which looks between those k-points, may find it up to 1 eV narrower, or closed).", "No moments survive from a start with parallel spins.", "The band gap is indirect, from a point near k = (0, 0.03, 0.65) to a point near k = (0.28, 0.28, 0). The least direct gap lies at the zone-boundary point k = (0, 0, 1.5). Here k is in the reciprocal axes of the conventional cell."]}, "run_times": {"relaxation_and_ground_state": ["The learned potential PET-MAD, first guess at the structure, which DFT may not use (8 atoms): 10 s on 4 vCPUs (Intel Xeon).", "r²SCAN single point, 3 runs (8 atoms): from 5 s (49 k-points) to 16 s (338 k-points) on 4 vCPUs (Intel Xeon), summing to 36 s.", "r²SCAN relaxation (8 atoms, 50 k-points, 6 steps): 14 s on 4 vCPUs (Intel Xeon).", "r²SCAN single point with band energies, 4 runs (8 atoms, 64 k-points): from 4 s (bands at 6 k-points) to 16 s (bands at 57 k-points) on 4 vCPUs (Intel Xeon), summing to 36 s.", "r²SCAN+SOC single point with band energies (8 atoms, 49 k-points, bands at 10 k-points): 13 s on 4 vCPUs (Intel Xeon).", "r²SCAN+SOC single point with band energies (8 atoms, 49 k-points, with a search for the band edges over many further k-points): 13 s on 16 vCPUs (Intel Xeon).", "Together these used 11 vCPU-minutes."]}}